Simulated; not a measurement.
{"defect": "Ga in place of Al", "place": "0.9 Å into the amorphous Al₂O₃ from interface 1, amorphous InGaZn₄O₇ under amorphous Al₂O₃", "stack": "amorphous Al₂O₃ on amorphous InGaZn₄O₇", "series": ["Ga on the Al site of amorphous Al₂O₃ in a stack of amorphous Al₂O₃ on amorphous InGaZn₄O₇, by its depth at interface 1, amorphous InGaZn₄O₇ under amorphous Al₂O₃"], "model": "The clean cell has 273 atoms and is 11.0 × 11.0 Å in the plane. It repeats 14 Å of amorphous InGaZn₄O₇ and 11 Å of amorphous Al₂O₃, with no vacuum. The periodic stack has 14 Å of amorphous InGaZn₄O₇ and 11 Å of amorphous Al₂O₃, with two abrupt interfaces and no hydrogen. Both glasses were melted and quenched together, with walls to keep their cations from mixing, on the learned potential NEP89, and then annealed on the learned potential PET-MAD, while a restraint kept the layers from polarising along the normal. This one was chosen from 10 that r²SCAN relaxed, by their energies, gaps, built-in fields and odd coordinations. r²SCAN aged it by keeping whichever of 490 local disturbances lowered it, and relaxed its atoms and its period at a fixed area. The disorder of so small a cell leaves a built-in field of about 0.6 V/nm in the amorphous Al₂O₃, in r²SCAN. It is one model of many possible local structures.", "method": "Plane-wave PAW DFT in our DFT code, with waves that fade out about a cutoff of 510 eV and end at 561, the one k-point (¼, ¼, ¼) and 0.01 eV of Gaussian smearing. The meta-GGA r²SCAN and the screened hybrid HSE06 each relaxed all the atoms, at a fixed lattice. The learned potential PET-MAD, which knows no charge, relaxed 48 starts near this site and proposed 14 forms. Rough neutral single points, and then the relaxed states' orbitals, suggested which charges could be stable with the Fermi level between about -0.1 and 4.1 eV on HSE06's scale below. No charge past ±4 was tried, nor past ±2 in a cell that differs from the clean one only by an O atom or an added H. r²SCAN relaxed the likeliest forms, and some that were built by rule, with the charge +2, +1, 0 or −1. In each charge that it held, it also relaxed any new form among the lowest two that another learned potential found from those forms and 32 or more distortions. That search had two rounds, whose starts and forms are counted together, repeats included. The second had more and other distortions, and handed up to twice as many forms to r²SCAN. HSE06 relaxed the lowest of them and further starts, with the charge 0 or −1. Each charge's lowest state was then solved again, in every functional, with a free spin and a search for lower electronic states. A charge counts only if it stays at the defect. Its periodic images are removed by this study's own solution of Komsa and Pasquarello's model, with a Gaussian charge and a fitted dipole between layers of calculated permittivity, lined up at the far atoms. As a check, HSE06 relaxed each state again in a cell of twice the area, without that search. A layer's band edges are calculated apart, in the same functional on a k-mesh, and lined up by the potential at its inner atoms. They are the bulk material's, and lack a thin layer's confinement, though a monolayer's are those of the lone sheet. A crystal's have r²SCAN's shift from spin–orbit coupling, which nothing else has, and a glass's lie in the tails of its bands. No energy has vibrations or temperature.", "known_errors": "Against 10 measured levels of dangling bonds at Si and SiC under SiO₂, HSE06 was 0.58 eV off on average (28% of the gap). That failed our check, as it did no better between like cases than predicting no change. On Si its +1/0 levels were on average 0.31 eV too low (28%), and its 0/−1 levels 0.13 eV too high (12%). On SiC those of a C adatom over a second-layer C, which may not be the measured centre, were 2.01 eV too high (62%). Against 46 measured levels of main-group defects in bulk crystals, placed in the middle of such stacks' channels, HSE06 gave a value for 43, and was 0.13 eV off on average (7% of the gap). That missed our marks, but beat predicting no change between like cases. Against 24 measured levels of transition metals placed likewise, HSE06 was 0.18 eV off on average (13% of the gap). That passed our check. Against 9 measured levels in insulators, which are less surely assigned, HSE06 gave a value for 7, and was 0.54 eV off on average (8% of the insulator's calculated gap), mostly too low. That missed our marks, but beat predicting no change between like cases. Against 36 measured valence offsets at insulators, HSE06 was 0.73 eV off on average (36% of their size), mostly too low. That missed our marks, but beat predicting no change between like cases. HSE06's isotropic hyperfine couplings were a median of 22% from 9 measured ones. That missed our marks, but beat predicting no change between like cases. A 4×4 k-mesh moved r²SCAN's formation energies of seven defects by up to 0.03 eV (about 1%) in a stack on Si that is 12 Å wide, and a Si vacancy's by 0.18 eV (about 5%) in one of 11 Å. The search for forms had one round unless the method says two, and it can miss a lower one, above all in a glass. After one round, a harder search put some charge over 0.1 eV lower in r²SCAN in 18 of 70 random defects, by 0.55 eV on average (19% of those formation energies) and up to 1.3. After two, a third round did so in 8 of 50 others, by 0.47 eV on average (23% of those formation energies) and up to 1.0. A state with fewer than two unpaired electrons had our DFT code's light search for lower electronic states, and its standard one lowered none of 180 such states. In 139 defects, VASP's r²SCAN levels on the same structures differed by 0.02 eV on average (0.8% of the first layer's HSE06 gap).", "notes": ["None of the other charges that were tried gave HSE06 a deep level in that range. This cell can't show a shallow level.", "The defect may have further levels in its own layer's wider gap, since a charge whose orbital lies in the bands of amorphous InGaZn₄O₇ can't be kept on it here.", "In HSE06 the valence band of amorphous Al₂O₃ reaches into the gap of amorphous InGaZn₄O₇, to 0.10 eV, so a level or a Fermi level under that lies in that band."], "conventions": "Edges, levels and orbitals count from each functional's own valence edge of amorphous InGaZn₄O₇, where that layer comes nearest to the defect. A formation energy has the Fermi level there, and exchanges atoms with α-Ga and fcc Al. A solid element has its r²SCAN structure, a dense k-mesh, and no spin unless it's Cr, Mn, Fe, Co or Ni. A hybrid's energy for a metal is a doubtful zero, as the program often warned there of an unstable state, and its search lowered Co and Ni by 0.1 to 0.3 eV an atom. Atoms keep their numbers in the clean stack. The near atoms' places count from the defect's centre, with z across the layers. Each is at its periodic image nearest that, so a bond may cross the cell's edge. An IAO charge is an atom's charge in our DFT code's intrinsic atomic orbitals.", "the_site_in_the_clean_stack_in_HSE06": {"atoms": [{"atom": "Al163", "bonds_angstrom": ["O 1.751", "O 1.755", "O 1.768", "O 1.839"], "bond_angles_degrees": [101.1, 108.8, 109.9, 110.1, 111.2, 115.4], "iao_charge": 1.3}]}, "band_edges_eV": {"HSE06": {"amorphous InGaZn₄O₇": {"valence": 0.0, "conduction": 2.47}, "amorphous Al₂O₃": {"valence": 0.1, "conduction": 5.54}}, "HISS": {"amorphous InGaZn₄O₇": {"valence": 0.0, "conduction": 3.4}, "amorphous Al₂O₃": {"valence": 0.01, "conduction": 6.52}}, "TASK": {"amorphous InGaZn₄O₇": {"valence": 0.0, "conduction": 2.25}, "amorphous Al₂O₃": {"valence": -0.04, "conduction": 6.08}}, "r²SCAN": {"amorphous InGaZn₄O₇": {"valence": 0.0, "conduction": 1.32}, "amorphous Al₂O₃": {"valence": 0.05, "conduction": 4.43}}}, "lowest held charges as the Fermi level rises through the gap of amorphous InGaZn₄O₇": {"HSE06": ["0"], "HISS": ["0"], "TASK": ["0"], "r²SCAN": ["0"]}, "charge_states": [{"charge": "0", "formation_energy_eV": {"HSE06": 2.85, "HISS": 2.99, "r²SCAN": 2.94}, "in_HSE06": {"net_spin_moment_mu_B": 0, "atoms": [{"atom": "Ga274", "bonds_angstrom": {"O257": 1.821, "O245": 1.827, "O94": 1.836, "O116": 1.922}, "bond_angles_degrees": [98.7, 109.4, 109.8, 111.1, 111.2, 115.9], "iao_charge": 1.12}], "new_bonds_angstrom": {"O94–Ga274": 1.84, "O116–Ga274": 1.92, "O245–Ga274": 1.83, "O257–Ga274": 1.82}, "largest_move_of_a_host_atom_angstrom": {"within 5 Å": 0.08, "beyond": 0.03}, "included_correction_for_periodic_images_eV": 0.0, "near_atoms_angstrom": {"Ga274": [0.0, 0.0, 0.0], "O257": [0.36, -0.53, 1.71], "O245": [0.19, -1.42, -1.13], "O94": [-1.68, 0.73, -0.13], "O116": [1.44, 1.09, -0.66], "Zn61": [1.92, -1.06, -2.0], "Al161": [-0.94, -0.29, 2.92], "Al180": [2.97, 0.85, 0.28], "Al146": [-0.84, -2.86, -0.94], "Zn48": [-2.85, -0.34, -1.28], "O101": [-1.02, -2.9, 1.02], "Al185": [1.28, 2.63, -1.56], "Al157": [-2.5, 2.11, 0.62], "O96": [-1.64, -0.11, -2.92], "O234": [-2.51, -0.73, 2.11], "Al149": [0.67, -2.42, 2.46], "O269": [-2.62, -2.24, -0.74]}}, "change of HSE06's formation energy in a cell of twice the area, eV": 0.0}], "to_add_to_HSE06's_formation_energies_eV": {"with Al from amorphous Al₂O₃ that is in equilibrium with the element O": -7.49}, "charges_tried_and_not_held": {"HSE06": {"−1": "an electron lay in the stack's own empty states, wholly or in part"}, "r²SCAN": {"+2": "a hole lay in the stack's own filled states, wholly or in part", "+1": "a hole lay in the stack's own filled states, wholly or in part", "−1": "an electron lay in the stack's own empty states, wholly or in part"}}, "agreement_of_the_functionals": {"formation_energies_of_one_sign": "1 of 1"}, "run_times": ["r²SCAN relaxation in our DFT code, 8 runs (273 atoms): 41 to 757 s each on 16 vCPUs (AMD EPYC, Intel Xeon, Intel Xeon 6975P-C).", "search of the defect's forms with the learned potential PET-MAD, 2 runs (273 atoms): 188 to 189 s each on 16 vCPUs (AMD EPYC, Intel Xeon).", "r²SCAN single point with a search for lower states in our DFT code, 2 runs (273 atoms): 156 to 497 s each on 16 vCPUs (AMD EPYC, Intel Xeon).", "r²SCAN rough single points on the proposed forms in our DFT code, 4 runs (273 atoms): 136 to 440 s each on 16 vCPUs (Intel Xeon).", "relaxations with a learned potential, and not DFT, 2 runs (273 atoms): 6 to 7 s each on one shared H100.", "HSE06 relaxation in our DFT code, 2 runs (273 atoms): 400 to 542 s each on 16 vCPUs (AMD EPYC, Intel Xeon).", "HSE06 single point with a search for lower states in our DFT code, 2 runs (273 atoms): 607 to 1,076 s each on 32 vCPUs (AMD EPYC, AMD EPYC 9755).", "HSE06 relaxation in our DFT code, 2 runs (273 to 546 atoms): 45 to 51 s each on one H100.", "HISS single point with a search for lower states in our DFT code (273 atoms): 76 s on one H100.", "HISS single point with a search for lower states in our DFT code (273 atoms): 625 s on 32 vCPUs (AMD EPYC).", "TASK single point with a search for lower states in our DFT code (273 atoms): 13 s on one H100.", "TASK single point with a search for lower states in our DFT code (273 atoms): 135 s on 16 vCPUs (AMD EPYC).", "HSE06 relaxation in our DFT code (546 atoms): 30 s on one H200."]}